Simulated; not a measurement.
{"formula": "In3PS3", "space_group": "Pmn2_1", "property": "band gap under pressure", "method": {"name": "r²SCAN+rVV10, from cells of slightly less and more volume with the shape and atoms relaxed, at 0 K", "program": "dft", "known_error": "In our tests of r²SCAN on nine mostly stiff crystals without moments, the gap's dE/d ln V was on average 1.0 eV from the measured one and its dE/dP 7 meV per GPa, though a soft crystal's error per GPa can be many times that."}, "notes": ["The remaining notes are on the crystal's structure and ground state.", "The gap in r²SCAN+rVV10 is typically 20 to 30% too narrow, by our tests."], "caution": "Some of these results are doubtful; see the notes after them.", "values": {"gap_slope_with_pressure_meV_per_GPa": 19.5, "gap_slope_with_log_volume_eV": -0.63, "least_direct_gap_slope_with_log_volume_eV": -0.63, "hydrostatic_bulk_modulus_GPa": 32.1}, "structure": {"cell": {"a": 4.019, "b": 16.034, "c": 5.698}, "sites": [["In", "2a", 0, 0.066, 0], ["In", "2a", 0, 0.5662, 0.013], ["In", "2a", 0, 0.7998, 0.0094], ["P", "2a", 0, 0.9324, 0.764], ["S", "2a", 0, 0.2002, 0.7792], ["S", "2a", 0, 0.4331, 0.7818], ["S", "2a", 0, 0.6824, 0.7483]], "relaxed_in": "r²SCAN+rVV10", "starting_structure": "a calculated one, made by putting other elements into a structure from the Materials Project or the Crystallography Open Database and relaxing it with the learned potential PET-OMat"}, "ground_state": {"method": "r²SCAN+rVV10", "program": "dft", "energy_above_hull_meV_per_atom": 59, "band_gap_eV": 1.16, "magnetic_order": "none"}, "notes_on_the_results": {"notes": ["With 2% less and more volume (steps of 0.02 in ln V), and the shape and atoms relaxed, the pressure changes by +0.68 and −0.60 GPa, which is a bulk modulus of 32.1 GPa. Each 1% of volume changes a by 0.22%, b by 0.30% and c by 0.48%.", "The r²SCAN+rVV10 gap changes by +12 meV when squeezed and by −13 meV when stretched, so dE/d ln V is −0.63 eV and dE/dP is 19.5 meV per GPa.", "The gap stays direct, so the least direct gap has nearly the same slope.", "A slope of under 1 eV in the volume is within the method's error, so even its sign is unsure."]}, "run_times": {"this_property": ["r²SCAN+rVV10 relaxation in a fixed cell, 6 runs (14 atoms, 112 k-points): from 20 s (3 steps) to 36 s (4 steps) on 16 vCPUs (AMD EPYC), summing to 2.7 min.", "r²SCAN+rVV10 single point with band energies, 3 runs (14 atoms, 24 k-points): from 9 s (bands at 34 k-points) to 13 s (bands at 36 k-points) on 16 vCPUs (AMD EPYC), summing to 34 s.", "Together these used 52 vCPU-minutes."]}}